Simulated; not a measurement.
{"formula": "Rh2VSi", "space_group": "Cmcm", "property": "electric field gradients and quadrupole couplings", "method": {"name": "r²SCAN", "program": "dft", "known_error": "In our tests on 74 crystals, none a known magnet or with a U, 83 quadrupole couplings lay typically 10% from the measured ones, but small ones can be far off, and in four salts with nearly degenerate d orbitals Fe's Mössbauer splittings were mostly 1.6 to 3 times too large."}, "notes": ["The gradients are for atoms at rest. Vzz is the tensor's principal value of largest size. A coupling is the size of eQVzz/h, for the isotope's tabulated quadrupole moment Q (Stone, IAEA, INDC(NDS)-0833, 2021).", "The gradients are those of the magnetic state, whose order, uneven filling of the orbitals or slight distortion can give a site a gradient or an asymmetry that the structure's symmetry forbids. Where it makes a site's atoms differ, the largest is given. An NQR line leaves out the hyperfine field of that order, which would split it.", "The remaining notes are on the crystal's structure and ground state.", "r²SCAN can give a metal moments that are too large, or that the real one lacks, and can choose the wrong order."], "caution": "Some of these results are doubtful; see the notes after them.", "structure": {"cell": {"a": 2.836, "b": 10.599, "c": 7.128}, "sites": [["Rh", "8f", 0, 0.1291, 0.0464], ["V", "4c", 0, 0.4711, 0.25], ["Si", "4c", 0, 0.7562, 0.25]], "relaxed_in": "r²SCAN", "starting_structure": "a calculated one from the Alexandria database"}, "values": {"sites": {"Rh": {"Vzz_1e21_V_per_m2": -2.14, "asymmetry": 1.0}, "V": {"Vzz_1e21_V_per_m2": 1.38, "asymmetry": 0.4, "Vzz_axis": "along a (towards a neighbouring V)", "isotope": "51V", "quadrupole_coupling_size_MHz": 1.74, "highest_NQR_line_MHz": 0.367}, "Si": {"Vzz_1e21_V_per_m2": 3.84, "asymmetry": 0.45}}}, "ground_state": {"method": "r²SCAN", "program": "dft", "energy_above_hull_meV_per_atom": 18, "magnetic_order": "antiferromagnetic"}, "notes_on_the_results": {"notes": ["By Löwdin's projections, V's d orbitals hold 3.78 electrons, and dxy + dx²−y² − (dxz + dyz)/2 − dz² is +0.07, with z along the axis of Vzz. These counts move charge from anions to cations, so they compare only between sites with like neighbours, and to about 0.03 electron. A positive imbalance makes Vzz more positive, but uneven p orbitals, which aren't counted, often outweigh it.", "At Rh and Si, a coarser mesh of k-points may change the gradient by up to a quarter, or by 0.04 × 10²¹ V/m² where it is small.", "Where the asymmetry is near 1, Vzz's sign and axis say little."]}, "run_times": {"this_property": ["r²SCAN single point with electric field gradients, 2 runs (16 atoms, spin-polarised): 28 s (432 k-points) and 57 s (910 k-points) on 16 vCPUs (AMD EPYC).", "r²SCAN single point (16 atoms, 480 k-points, spin-polarised): 42 s on 16 vCPUs (AMD EPYC).", "Together these used 34 vCPU-minutes."]}}